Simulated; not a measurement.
{"formula": "PdS", "space_group": "P4_2/m", "property": "point defect", "of": {"defect": "N on S's site"}, "method": {"name": "HSE06 supercell at one k-point, with the atoms held where r²SCAN left them after a search in PBEsol, and corrected for its size", "program": "VASP 6.6.1, with our DFT code for the band gap and the permittivities, and pydefect 0.10.1 for the correction", "known_error": "Only two deep acceptors' levels were checked, which were 0.06 and 0.13 eV deeper than measured."}, "notes": ["Charges from +1 to −1 were calculated, in a supercell of 64 atoms whose images lie 11.3 Å apart. There, at one mean-value k-point, away from Γ, VASP relaxed eight defect structures with PBEsol, and then, with r²SCAN, the best at each charge that the defect held. A relaxation stops, often at its first step in the second functional, once it is predicted to gain under 4 meV more in the first or 8 meV in the second, and that gain is counted. One that runs out of steps may have up to 50 meV left. The size correction (after Kumagai and Oba) uses a static permittivity of 18 to 20 by axis, from our DFT code's perturbation theory with r²SCAN. That functional gives this crystal a direct gap of only 0.29 eV, so the permittivity is a rough one, from a coarse k-mesh that avoids the points of high symmetry.", "Only the nearest neighbours are listed, so longer bonds may be left out."], "caution": "Some of these results are doubtful; see the notes after them.", "structure": {"cell": {"a": 6.474, "c": 6.636}, "sites": [["Pd", "2c", 0, 0.5, 0], ["Pd", "2e", 0, 0, 0.25], ["Pd", "4j", 0.4681, 0.2573, 0], ["S", "8k", 0.193, 0.3079, 0.2287]], "relaxed_in": "r²SCAN", "starting_structure": "a measured one from the Crystallography Open Database"}, "values": {"host_band_gap_eV": 0.85}, "ground_state": {"method": "r²SCAN", "program": "our DFT code", "energy_above_hull_meV_per_atom": 0, "magnetic_order": "none"}, "notes_on_the_results": {"notes": ["VASP then ran HSE06 on three of the defect's structures and on the perfect cell, with the atoms held. Those are the states that were stable in r²SCAN or might become so, and the hybrid hasn't tested any other charge. The valence-band top is the perfect cell's highest level, moved by r²SCAN's step from its k-point to the true top, and the gap of 0.9 eV is HSE06's by our DFT code.", "As the Fermi level rises through the gap, the defect's charge goes from +1 to 0, then −1. (+1/0) lies 0.29 eV above the valence-band top and 0.56 eV below the conduction-band bottom. (0/−1) lies 0.59 eV above the valence-band top and 0.26 eV below the conduction-band bottom.", "Counting from the valence-band top, the study from r²SCAN's energies, in the same gap, has (0/−1) at 0.79 eV.", "At a charge of −1, it has 4 Pd at 2.07 to 2.13 Å, where S had 4 Pd at 2.33 to 2.36 Å. At a charge of 0, with one unpaired electron and 63% of the atoms' spin on one N, one S and one Pd, it has 4 Pd at 2.07 to 2.13 Å, where S had 4 Pd at 2.33 to 2.36 Å. At a charge of +1, it has 1 S at 1.70 Å and 3 Pd at 2.09 to 2.21 Å, where S had 4 Pd at 2.33 to 2.36 Å, and lies 0.8 Å off the site.", "At a charge of +1, HSE06 leaves a force of 0.9 eV/Å, net of any in the perfect cell, on an atom, so that state might gain up to some tenths of an eV by relaxing.", "Not every starting structure settled in the search for a distortion that traps a hole at a charge of −1, so a lower state at a charge of 0 may have been missed.", "The remaining notes are on the crystal's structure and ground state.", "In r²SCAN, a gap as narrow as this crystal's is often half the real one, or less."]}, "run_times": {"this_property": ["Our DFT code, r²SCAN single point (16 atoms, 36 k-points): 7 s on 4 vCPUs (Intel Xeon 6975P-C).", "Our DFT code, HSE06 single point with band energies (16 atoms, 54 k-points, bands at 4 k-points): 82 s on 16 vCPUs (AMD EPYC).", "Our DFT code, HSE06 single point (16 atoms, 54 k-points): 77 s on 16 vCPUs (Intel Xeon).", "Our DFT code, r²SCAN single point with band energies (16 atoms, 5×5×5 k-mesh, bands at 4 k-points): 16 s on 4 vCPUs (Intel Xeon Platinum 8488C).", "Our DFT code, r²SCAN DFPT permittivity and Born charges with their ground state (16 atoms, 32 k-points): 11 min on 4 vCPUs (Intel Xeon Platinum 8488C).", "Our DFT code, r²SCAN DFPT Γ-point phonons with their ground state (16 atoms, 32 k-points): 68 min on 4 vCPUs (Intel Xeon Platinum 8259CL).", "pydefect, finite-size charge corrections, 9 runs: 2 to 3 s each on 4 vCPUs, summing to 21 s.", "Its runs, timed or not, include those on the perfect crystal, and the semilocal search for the defect's structures."]}}